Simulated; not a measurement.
{"formula": "V2MnIr2CuGa2", "space_group": "P-4m2", "property": "Bader charges", "method": {"name": "r²SCAN, with Bader's analysis of the density", "program": "our DFT code", "known_error": "In our tests on over 100 crystals, our DFT code's and VASP's mean charges of an element differed by 0.01 e in the median, and by about 0.3 e at most, in perchlorates, where our DFT code's match a calculation with all the electrons."}, "notes": ["Sites are numbered by element in the order of the structure's list, and are given only where an element's atoms differ by 0.05 e or more.", "A Bader charge is not an oxidation state: in a salt it's usually smaller, and in an alloy it also counts how the atoms share the space.", "Our own script averages the atoms' charges, and gives any maximum of the density on a bond between two like atoms of a non-metal or metalloid to those atoms.", "Electrons between the atoms, as in an electride, count as an atom's unless the density has a maximum there.", "The values leave out spin–orbit coupling.", "The remaining notes are on the crystal's structure and ground state.", "r²SCAN can give a metal moments that are too large, or that the real one lacks, and can choose the wrong order."], "structure": {"cell": {"a": 4.251, "c": 5.963}, "sites": [["V", "2g", 0, 0.5, 0.2464], ["Mn", "1a", 0, 0, 0], ["Ir", "1b", 0.5, 0.5, 0], ["Ir", "1d", 0, 0, 0.5], ["Cu", "1c", 0.5, 0.5, 0.5], ["Ga", "2g", 0, 0.5, 0.7437]], "relaxed_in": "r²SCAN", "starting_structure": "a calculated one from the Open Quantum Materials Database"}, "values": {"mean_charges_e": {"V": 1.12, "Mn": 0.41, "Ir": -1.61, "Cu": -0.08, "Ga": 0.33}, "charges_of_unlike_sites_e": {"Ir1": -1.64, "Ir2": -1.57}, "mean_basin_volumes_Å3": {"V": 9.7, "Mn": 11.3, "Ir": 20.6, "Cu": 11.8, "Ga": 11.9}}, "ground_state": {"method": "r²SCAN", "program": "our DFT code", "energy_above_hull_meV_per_atom": 74, "magnetic_order": "antiferromagnetic"}, "run_times": {"this_property": ["Our DFT code, r²SCAN single point with Bader charges (16 atoms, 384 k-points, spin-polarised): 60 s on 16 vCPUs (AMD EPYC)."]}}